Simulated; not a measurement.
{"formula": "CdO", "space_group": "Fm-3m", "property": "relaxed structure and ground state", "method": {"name": "PBEsol", "program": "dft", "in_general": "The crystal is relaxed with density functional theory in a plane-wave PAW code, using PBEsol, a GGA functional, with spin. DFT starts from a learned potential's guess (PET-MAD or PET-OMat) where that lies near the starting structure, and from the starting structure too where the guess goes far. A few collinear magnetic orders are tried wherever a moment survives, and the relaxation keeps the starting symmetry unless such an order lowers it. All this is at 0 K, for perfectly ordered crystals, without zero-point energy, spin–orbit coupling, a Hubbard U or long-range dispersion forces."}, "structure": {"cell": {"a": 4.69}, "sites": [["Cd", "4a", 0, 0, 0], ["O", "4b", 0.5, 0.5, 0.5]], "relaxed_in": "PBEsol", "starting_structure": "a measured one from the Crystallography Open Database", "before_relaxation": {"space_group": "Fm-3m", "cell": {"a": 4.696}, "sites": [["Cd", "4a", 0, 0, 0], ["O", "4b", 0.5, 0.5, 0.5]]}}, "values": {"volume_Å3_per_atom": 12.9, "density_g_per_cm3": 8.27, "formation_energy_eV_per_atom": -1.07, "band_gap_eV": 0.0, "magnetic_order": "none"}, "measured": ["Measured at an unlisted temperature: a = 4.696 Å (Zhang, Physics and Chemistry of Minerals, 1999; COD 9006671). The relaxed volume is 0.4% smaller."], "notes_on_the_results": {"notes": ["Relaxed CdO: space group Fm-3m, 2 atoms in the primitive cell, 12.90 Å³ per atom, 8.27 g/cm³", "Neighbours: Cd has 6 O at 2.35 Å [CdO₆ octahedron]. O has 6 Cd at 2.35 Å. The shortest Cd–Cd distance is 3.32 Å.", "Formation energy: −1.070 eV per atom, from hcp Cd (space group P6_3/mmc) and O₂ molecules.", "Magnetism: no moments. No lower state came from starting with parallel spins.", "Band gap (PBEsol): none, as the valence and conduction bands overlap, by at least 0.50 eV. The density of states at the Fermi level, averaged over about 0.1 eV, is 0.05 per eV per atom."]}, "run_times": {"this_calculation": ["PBEsol single point, 4 runs (2 atoms): from 1 s (9×9×9 k-mesh, light settings) to 2 s (9×9×9 k-mesh, spin-polarised, light settings) on 4 vCPUs (Intel Xeon), summing to 6 s.", "PBEsol relaxation, 2 runs (2 atoms): 5 s (15×15×15 k-mesh, 4 steps) and 13 s (20×20×20 k-mesh, 3 steps) on 4 vCPUs (Intel Xeon).", "PBEsol single point with band energies, 3 runs (2 atoms, 12×12×12 k-mesh): from 3 s (bands at 12 k-points) to 6 s (bands at 828 k-points) on 4 vCPUs (Intel Xeon), summing to 14 s.", "Together these used 2.5 vCPU-minutes."]}}